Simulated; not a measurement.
{"formula": "La2CuZrO6", "space_group": "P2_1/m", "property": "effective masses", "method": {"name": "r²SCAN without spin–orbit coupling or phonons, as the bare bands' conductivity masses, averaged over each edge's carriers at 300 K", "program": "The DFT code and BoltzTraP2 26.3.1", "known_error": "We have no test on magnets, whose masses depend strongly on the functional."}, "notes": ["A carrier's mass is the harmonic mean over directions.", "The distance to the next band is the least at one k-point, among the states within 0.1 eV of the edge.", "The moments are held in their order, which a real crystal may have lost at 300 K. Another order, even of nearly the same energy, can halve or double a heavy mass.", "Coordinates of k are in the reciprocal axes of the conventional cell.", "The remaining notes are on the crystal's structure and ground state.", "r²SCAN can choose the wrong magnetic order, or give one to a crystal that really has none."], "caution": "Some of these results are doubtful; see the notes after them.", "values": {"electron_mass_mₑ": 2.3, "electron_masses_by_direction_mₑ": {"along a": 1.7, "along b": 1.7, "normal to the ab plane": 6.5}, "electron_density_of_states_mass_mₑ": 2.4, "effective_density_of_conduction_states_at_300_K_per_cm3": 9.1e+19, "conduction_bottom_at": "Γ", "distance_to_the_next_conduction_band_of_its_spin_eV": 0.87, "hole_mass_mₑ": 1.8, "hole_masses_by_direction_mₑ": {"along c": 0.88, "normal to the bc plane": 3.8, "along b": 4.3}, "hole_density_of_states_mass_mₑ": 2.5, "effective_density_of_valence_states_at_300_K_per_cm3": 9.9e+19, "valence_top_at": "zone-boundary point k = (0, 0, 0.5)", "distance_to_the_next_valence_band_of_its_spin_eV": 0.12}, "structure": {"cell": {"a": 7.83, "b": 7.839, "c": 8.657, "beta": 91.8}, "sites": [["La", "2e", 0.207, 0.25, 0.2391], ["La", "2e", 0.2285, 0.25, 0.8051], ["La", "2e", 0.7176, 0.25, 0.2276], ["La", "2e", 0.7149, 0.25, 0.7917], ["Cu", "2a", 0, 0, 0], ["Cu", "2b", 0.5, 0, 0], ["Zr", "2c", 0, 0, 0.5], ["Zr", "2d", 0.5, 0, 0.5], ["O", "2e", 0.0834, 0.25, 0.5393], ["O", "2e", 0.4709, 0.25, 0.4123], ["O", "2e", 0.5266, 0.25, 0.0123], ["O", "2e", 0.9696, 0.25, 0.9683], ["O", "4f", 0.0533, 0.5566, 0.7309], ["O", "4f", 0.2484, 0.5529, 0.4273], ["O", "4f", 0.2506, 0.0312, 0.042], ["O", "4f", 0.4378, 0.0545, 0.7265]], "relaxed_in": "r²SCAN", "starting_structure": "a calculated one from the Materials Project"}, "ground_state": {"method": "r²SCAN", "program": "dft", "energy_above_hull_meV_per_atom": 29, "magnetic_order": "antiferromagnetic"}, "notes_on_the_results": {"notes": ["The gap of these bands, 0.77 eV, is well under HSE06's, 3.19, but HSE06 can overstate the gaps of such compounds, so either may be the nearer.", "The remaining notes are on the crystal's structure and ground state.", "Without a U, the gap in r²SCAN of a compound with moments on an open d shell can be several times too narrow."]}, "run_times": {"this_property": ["r²SCAN single point with band energies, 9 runs (40 atoms, 90 k-points, spin-polarised): from 91 s (bands at 50 k-points) to 3.1 min (bands at 160 k-points) on 16 vCPUs (AMD EPYC), summing to 23 min.", "BoltzTraP2, band interpolation and Boltzmann transport (40 atoms, 12 bands, 565 irreducible k-points): 7 s on 4 vCPUs (AMD EPYC).", "Together these used 6.1 vCPU-hours."]}}